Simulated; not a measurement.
{"formula": "SrScPO", "space_group": "Pmc2_1", "property": "phonon spectrum", "method": {"name": "harmonic phonons by finite displacements in r²SCAN", "program": "Our DFT code for the forces and phonopy 4.13 for the interpolation, with our own scripts for the force constants and sums", "known_error": "In our tests of r²SCAN, 11 of 136 crystals with a measured structure had an imaginary mode, and in 7 crystals whose lowest mode was at 20i to 73i cm⁻¹, VASP's lay within 9 cm⁻¹ of it."}, "notes": ["The force constants are from frozen waves at 10 distinct wavevectors, on a superlattice that is at least 13 Å across.", "The LO–TO splitting is from Born charges and ε∞ found by perturbation theory in our DFT code with r²SCAN.", "The optical frequencies at Γ are without the shift of the longitudinal modes.", "The zone's boundary is listed only where a wave doubles the cell.", "The dispersion's lines are in the reciprocal axes of the conventional cell, and run from Γ up to the wave that doubles the primitive cell. A point with * is interpolated, which is least sure for the lowest branches, and can make a real mode imaginary. At ζ = 0 the longitudinal modes have their shift for that direction.", "A negative frequency is an imaginary one.", "Wavevectors q are in the reciprocal axes of the conventional cell.", "The remaining notes are on the crystal's structure and ground state.", "The gap in r²SCAN is typically 20 to 30% too narrow, by our tests."], "caution": "Some of these results are doubtful; see the notes after them.", "values": {"has_imaginary_modes": true, "most_imaginary_frequency_cm-1": -29, "most_imaginary_at": "q = (1/2, 1/2, 0)", "highest_frequency_cm-1": 626, "optical_frequencies_at_gamma_cm-1": [74, 100, 101, 122, 152, 153, 154, 189, 206, 237, 249, 289, 303, 307, 311, 342, 343, 411, 463, 478, 594], "highest_longitudinal_frequency_at_gamma_cm-1": 625, "frequencies_at_zone_boundary_cm-1": {"q = (1/2, 1/2, 0)": [-29, 67, 82, 100, 114, 118, 148, 168, 184, 191, 214, 218, 219, 264, 294, 319, 328, 345, 366, 380, 395, 448, 479, 563], "q = (0, 1/2, 0)": [-13, 58, 73, 95, 102, 105, 128, 133, 135, 149, 194, 213, 244, 256, 306, 306, 312, 315, 339, 346, 416, 463, 479, 626], "q = (1/2, 1/2, 1/2)": [58, 58, 116, 116, 129, 129, 137, 137, 189, 189, 214, 214, 217, 217, 314, 314, 337, 337, 356, 356, 438, 438, 536, 536], "q = (0, 0, 1/2)": [64, 64, 68, 68, 129, 129, 143, 143, 155, 155, 183, 183, 247, 247, 284, 284, 308, 308, 345, 345, 455, 455, 577, 577], "q = (0, 1/2, 1/2)": [72, 72, 92, 92, 120, 120, 141, 141, 150, 150, 194, 194, 239, 239, 286, 286, 308, 308, 345, 345, 456, 456, 577, 577], "q = (1/2, 0, 0)": [89, 96, 97, 113, 113, 114, 142, 157, 163, 168, 216, 220, 224, 264, 291, 310, 324, 338, 369, 395, 414, 447, 479, 563], "q = (1/2, 0, 1/2)": [103, 103, 123, 123, 129, 129, 138, 138, 168, 168, 212, 212, 219, 219, 302, 302, 337, 337, 368, 368, 437, 437, 535, 535]}, "dispersion_cm-1": {"(ζ, 0, 0)": {"ζ = 0": [0, 0, 0, 74, 100, 101, 122, 152, 153, 161, 189, 206, 237, 249, 289, 303, 307, 312, 343, 411, 462, 463, 478, 594], "ζ = 1/8*": [17, 28, 48, 77, 98, 106, 137, 150, 153, 168, 190, 207, 237, 250, 289, 302, 311, 319, 345, 408, 458, 461, 477, 589], "ζ = 1/4*": [44, 55, 79, 95, 103, 114, 145, 151, 160, 175, 196, 213, 235, 253, 289, 298, 322, 335, 345, 403, 445, 455, 477, 577], "ζ = 3/8*": [73, 79, 98, 109, 111, 116, 140, 155, 164, 172, 207, 221, 228, 261, 291, 299, 332, 337, 357, 397, 426, 449, 478, 567], "ζ = 1/2": [89, 96, 97, 113, 113, 114, 142, 157, 163, 168, 216, 220, 224, 264, 291, 310, 324, 338, 369, 395, 414, 447, 479, 563]}, "(0, ζ, 0)": {"ζ = 0": [0, 0, 0, 74, 101, 101, 122, 152, 154, 176, 189, 224, 237, 254, 289, 307, 311, 321, 342, 343, 411, 468, 478, 625], "ζ = 1/8*": [-5, 17, 27, 78, 99, 101, 123, 149, 154, 172, 191, 222, 239, 254, 292, 307, 311, 320, 341, 344, 412, 467, 479, 626], "ζ = 1/4*": [-9, 34, 53, 87, 97, 102, 125, 140, 152, 163, 193, 218, 241, 255, 297, 306, 312, 319, 340, 345, 414, 466, 479, 626], "ζ = 3/8*": [-12, 49, 76, 82, 102, 107, 127, 129, 149, 150, 194, 214, 243, 256, 303, 306, 312, 317, 339, 346, 415, 464, 479, 626], "ζ = 1/2": [-13, 58, 73, 95, 102, 105, 128, 133, 135, 149, 194, 213, 244, 256, 306, 306, 312, 315, 339, 346, 416, 463, 479, 626]}, "(0, 0, ζ)": {"ζ = 0": [0, 0, 0, 74, 100, 101, 122, 152, 153, 154, 195, 206, 249, 257, 295, 303, 307, 311, 342, 343, 421, 463, 560, 594], "ζ = 1/8*": [15, 17, 44, 75, 97, 104, 127, 151, 153, 154, 193, 206, 249, 257, 294, 298, 307, 310, 342, 344, 424, 464, 562, 592], "ζ = 1/4*": [32, 34, 73, 87, 90, 113, 133, 148, 150, 155, 188, 203, 248, 256, 288, 292, 308, 309, 342, 346, 433, 466, 566, 588], "ζ = 3/8*": [51, 51, 72, 81, 119, 123, 139, 147, 147, 158, 182, 195, 245, 252, 283, 288, 308, 308, 343, 346, 444, 463, 571, 583], "ζ = 1/2": [64, 64, 68, 68, 129, 129, 143, 143, 155, 155, 183, 183, 247, 247, 284, 284, 308, 308, 345, 345, 455, 455, 577, 577]}}, "density_of_states": {"bin_width_cm-1": 40, "percent_of_modes": [2, 7, 14, 13, 10, 9, 4, 12, 10, 3, 4, 5, 2, 3, 3, 1], "percent_imaginary": 0.1}, "mean_frequency_cm-1": null, "zero_point_energy_meV_per_atom": null, "vibrational_entropy_J_per_K_mol_atoms": null, "isochoric_heat_capacity_J_per_K_mol_atoms": null}, "structure": {"cell": {"a": 4.506, "b": 6.892, "c": 6.12}, "sites": [["Sr", "2a", 0, 0.2145, 0], ["Sc", "2b", 0.5, 0.3797, 0.4102], ["P", "2a", 0, 0.231, 0.5066], ["O", "2b", 0.5, 0.3726, 0.0792]], "relaxed_in": "r²SCAN", "starting_structure": "a calculated one from the Open Quantum Materials Database"}, "ground_state": {"method": "r²SCAN", "program": "our DFT code", "energy_above_hull_meV_per_atom": 105, "magnetic_order": "none"}, "notes_on_the_results": {"notes": ["There are imaginary modes at 2 of the 10 wavevectors that were calculated. The lowest calculated mode is 29i cm⁻¹ at q = (1/2, 1/2, 0). It has 65% of its kinetic energy on Sr and 22% on P, and moves the atoms mostly along b. So the crystal would distort at 0 K, unless zero-point motion prevents it. Heat can make such a structure stable, which harmonic phonons can't show.", "The sums over the modes don't count as values, since they need every mode to be real. With every imaginary mode, which is 0.1% of all, taken as a real one of the same size, the sums over the zone give a mean frequency of 249 cm⁻¹, a zero-point energy of 46.4 meV per atom, and at 298 K an entropy of 27.0 and a heat capacity of 21.6 J/(K·mol of atoms). The lowest gap in the spectrum runs from 264 to 281 cm⁻¹."]}, "run_times": {"this_property": ["Our DFT code, r²SCAN single point, 17 runs (8 atoms, 128 k-points): 19 to 39 s each on 4 vCPUs (Intel Xeon), summing to 9.8 min.", "Our DFT code, r²SCAN single point, 72 runs: from 7 s (16 atoms, 64 k-points) to 58 s (32 atoms, 32 k-points) on 16 vCPUs, summing to 22 min.", "Our DFT code, r²SCAN DFPT permittivity and Born charges with their ground state (8 atoms, 72 k-points, further k-points of its own for the field's response): 13 s on 16 vCPUs (AMD EPYC).", "phonopy, phonon spectrum and thermal properties from given force constants (8 atoms): 2 s on 4 vCPUs (AMD EPYC).", "phonopy, phonon density of states from given force constants (8 atoms): 2 s on 4 vCPUs (AMD EPYC).", "phonopy, phonon dispersion from given force constants (8 atoms): 2 s on 4 vCPUs (AMD EPYC).", "Together these used 6.7 vCPU-hours."]}}